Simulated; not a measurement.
{"formula": "BiIrSe", "space_group": "P2_13", "property": "surface energy and band edges", "of": {"face": "(1 0 0)", "termination": "BiSe, with Ir at 0.71 Å beneath it as cut"}, "method": {"name": "r²SCAN on a slab, with HSE06 for the band edges that are marked so", "program": "dft", "known_error": "In our tests on ten faces, ionisation energies were on average 0.4 eV off in HSE06 and 0.8 in r²SCAN, and up to 1.1 and 1.7 too low (MgO), and seven faces' affinities 0.3 and 0.4 eV off on average, and up to 0.9 and 1.2; the surface energy is untested."}, "notes": ["The band edges are the crystal's own, and leave out the face's states in the gap.", "The cut breaks 5.0 Bi–Ir (2.70 Å) and 5.0 Ir–Se (2.57 Å) bonds per nm², besides 14.9 Bi–Se (3.50 to 3.60 Å) contacts, for the two new faces together.", "The slab is bare and stoichiometric. A learned potential (PET-OMat) chose its cut and starting positions, from which r²SCAN relaxed it, with its middle held. A reconstruction may have been missed.", "The remaining notes are on the crystal's structure and ground state.", "Without spin–orbit coupling, the gap in r²SCAN of a compound of Pb, Bi or Po can be far wider than the real one, as it is in PbTe and Bi₂Te₃.", "With spin–orbit coupling a gap in r²SCAN is usually too narrow, so it needn't be nearer the real one than the gap without."], "structure": {"cell": {"a": 6.345}, "sites": [["Bi", "4a", 0.3703, 0.3703, 0.3703], ["Ir", "4a", 0.0132, 0.0132, 0.0132], ["Se", "4a", 0.6208, 0.6208, 0.6208]], "relaxed_in": "r²SCAN", "starting_structure": "a calculated one from the Materials Project", "slab": {"atoms": 36, "thickness_A": 19.0, "surface_cell": {"a": 6.34, "b": 6.34, "gamma": 90.0}}}, "values": {"surface_energy_J_per_m2": 0.98, "ionisation_energy_eV": 5.04, "electron_affinity_eV": 4.24, "ionisation_energy_hse06_eV": 5.22, "electron_affinity_hse06_eV": 4.04, "gap_at_face_eV": 0.37, "filled_surface_states_above_valence_top_eV": 0.26, "empty_surface_states_below_conduction_bottom_eV": 0.17, "tensile_surface_stress_averaged_over_directions_N_per_m": -0.1, "outer_atoms_move_out_from_slab_middle_A": {"Se": -0.1, "Bi": 0.04}}, "ground_state": {"method": "r²SCAN", "program": "dft", "energy_above_hull_meV_per_atom": 0, "magnetic_order": "none"}, "notes_on_the_results": {"notes": ["The band edges in HSE06 rest on its gap for the crystal, of 1.18 eV. In our tests on eight semiconductors of Ru or Ir, HSE06's gaps were 0.3 eV wider than measured on average, and r²SCAN's were the nearer in six.", "The values leave out spin–orbit coupling, which takes the crystal's gap from 0.80 to 0.64 eV, and can move both band edges."]}, "run_times": {"this_property": ["The learned potential PET-OMat, first guess at the structure, which DFT may not use (12 atoms): 8 s on 4 vCPUs (AMD EPYC).", "The learned potential PET-OMat, screening and relaxations of candidate slabs, 3 runs (at most 128 atoms): from 55 s (1 face) to 3.7 min (7 faces) on 16 vCPUs (AMD EPYC), summing to 6.5 min.", "r²SCAN relaxation in a fixed cell, 3 runs (cell with vacuum): from 2.2 min (24 atoms, 16 k-points, 5 steps) to 5.7 min (48 atoms, 8 k-points, 7 steps) on 4 vCPUs (AMD EPYC), summing to 11 min.", "r²SCAN relaxation in a fixed cell (36 atoms, 30 k-points, cell with vacuum, 6 steps): 1.8 min on 16 vCPUs (AMD EPYC).", "r²SCAN single point, 6 runs: from 22 s (12 atoms, 150 k-points) to 10 min (36 atoms, 63 k-points, cell with vacuum) on 4 vCPUs, summing to 17 min.", "r²SCAN relaxation in a fixed cell, 6 runs (cell with vacuum): from 68 s (36 atoms, 12 k-points, 9 steps) to 3.6 min (60 atoms, 30 k-points, 7 steps) on 16 vCPUs, summing to 13 min.", "r²SCAN single point, 8 runs (cell with vacuum): from 21 s (36 atoms, 12 k-points) to 2.5 min (60 atoms, 63 k-points) on 16 vCPUs (AMD EPYC), summing to 8.2 min.", "r²SCAN single point, 2 runs: 20 s (24 atoms, 9 k-points, cell with vacuum) and 25 s (12 atoms, 160 k-points) on 4 vCPUs (AMD EPYC).", "r²SCAN single point with band energies, 4 runs (cell with vacuum): from 54 s (36 atoms, 25 k-points, bands at 16 k-points) to 4.3 min (60 atoms, 63 k-points, bands at 16 k-points) on 16 vCPUs (AMD EPYC), summing to 12 min.", "r²SCAN single point with band energies, 2 runs (12 atoms, bands at 1 k-point): 9 s (54 k-points) and 12 s (5×5×5 k-mesh) on 4 vCPUs (AMD EPYC).", "HSE06 single point with band energies (12 atoms, 54 k-points, bands at 4 k-points): 58 s on 16 vCPUs (AMD EPYC).", "HSE06 single point (12 atoms, 54 k-points): 34 s on 16 vCPUs (AMD EPYC).", "HSE06 single point, 4 runs (cell with vacuum): from 57 s (24 atoms, 9 k-points) to 5.6 min (36 atoms, 12 k-points) on 16 vCPUs, summing to 15 min.", "Together these used 18 vCPU-hours.", "These runs were for 4 cuts of its faces together."]}}